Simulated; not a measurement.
{"formula": "C10H7N5O2", "space_group": "Cc", "property": "Bader charges", "method": {"name": "r²SCAN+rVV10, with Bader's analysis of the density", "program": "our DFT code", "known_error": "In our tests on over 100 crystals, our DFT code's and VASP's mean charges of an element differed by 0.01 e in the median, and by about 0.3 e at most, in perchlorates, where our DFT code's match a calculation with all the electrons."}, "notes": ["Sites are numbered by element in the order of the structure's list, and are given only where an element's atoms differ by 0.05 e or more.", "A Bader charge is not an oxidation state: in a salt it's usually smaller, and in an alloy it also counts how the atoms share the space.", "Our own script averages the atoms' charges, and gives any maximum of the density on a bond between two like atoms of a non-metal or metalloid to those atoms."], "caution": "The crystal's structure or ground state is in some doubt; see the notes after the results.", "values": {"mean_charges_e": {"C": 0.32, "H": 0.23, "O": -0.5, "N": -0.76}, "charges_of_unlike_sites_e": {"C1": 0.02, "C2": 0.35, "C3": 0.95, "C4": 0.01, "C5": 0.03, "C6": 0.94, "C7": 0.23, "C8": 0.03, "C9": 0.02, "C10": 0.65, "H1": 0.14, "H2": 0.14, "H3": 0.46, "H4": 0.48, "H5": 0.12, "H6": 0.1, "H7": 0.13, "N1": -1.29, "N2": 0.34, "N3": -0.91, "N4": -1.26, "N5": -0.68}, "mean_basin_volumes_Å3": {"C": 9.5, "H": 5.0, "O": 16.2, "N": 14.0}}, "structure": {"cell": {"a": 3.623, "b": 26.749, "c": 10.02, "beta": 93.35}, "sites": [["C", "4a", 0, 0.0415, 0], ["C", "4a", 0.0489, 0.1286, 0.054], ["C", "4a", 0.0668, 0.2139, 0.6546], ["C", "4a", 0.1233, 0.0788, 0.087], ["C", "4a", 0.2385, 0.3959, 0.3457], ["C", "4a", 0.2608, 0.1676, 0.2748], ["C", "4a", 0.3083, 0.4454, 0.3812], ["C", "4a", 0.359, 0.3587, 0.4332], ["C", "4a", 0.4199, 0.2136, 0.3061], ["C", "4a", 0.4243, 0.2383, 0.1823], ["H", "4a", 0.0576, 0.0028, 0.0231], ["H", "4a", 0.0887, 0.3868, 0.2523], ["H", "4a", -0.0067, 0.1038, 0.3268], ["H", "4a", 0.202, 0.1369, 0.4547], ["H", "4a", 0.2896, 0.0688, 0.1761], ["H", "4a", 0.3049, 0.3198, 0.4101], ["H", "4a", 0.5162, 0.2273, 0.4031], ["O", "4a", 0.236, 0.4716, 0.8249], ["O", "4a", 0.4889, 0.0271, 0.6899], ["N", "4a", 0.1851, 0.175, 0.6303], ["N", "4a", 0.1704, 0.4848, 0.2925], ["N", "4a", 0.185, 0.1675, 0.138], ["N", "4a", 0.1936, 0.1284, 0.3558], ["N", "4a", 0.2803, 0.2113, 0.0799]], "relaxed_in": "r²SCAN+rVV10", "starting_structure": "a measured one from the Crystallography Open Database"}, "ground_state": {"method": "r²SCAN+rVV10", "program": "our DFT code", "energy_above_hull_meV_per_atom": 393, "magnetic_order": "none"}, "notes_on_the_results": {"notes": ["The basins leave out 4% of the cell, where the density is under 0.001 electrons per bohr³.", "The remaining notes are on the crystal's structure and ground state.", "Its volume ends 7% smaller than in the measured structure from which it began. The calculation leaves out thermal and zero-point expansion.", "In our tests on crystals of molecules, so narrow a gap in r²SCAN+rVV10 was typically 25 to 40% narrower than HSE06's, which may itself be too narrow."]}, "run_times": {"this_property": ["Our DFT code, r²SCAN+rVV10 single point with Bader charges (48 atoms, 80 k-points): 46 s on 16 vCPUs (Intel Xeon)."]}}